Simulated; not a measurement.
{"formula": "C2H2N6", "space_group": "P2_1/c", "property": "electric field gradients and quadrupole couplings", "method": {"name": "r²SCAN+rVV10", "program": "dft", "known_error": "In our tests on 74 crystals, 83 quadrupole couplings of various elements lay typically 10% from the measured ones, and within 25% four times in five, though small ones can be far off."}, "notes": ["The gradients are for atoms at rest. Vzz is the tensor's principal value of largest size. A coupling is the size of eQVzz/h, for the isotope's tabulated quadrupole moment Q (Stone, IAEA, INDC(NDS)-0833, 2021). A site's number counts its element's sites in the structure's order.", "Our tests had no ²H, and no ¹⁴N in a molecule. Where water or a CH₃, NH₃ or NH₄ group turns, a measured coupling is an average, and can be far smaller.", "The remaining notes are on the crystal's structure and ground state.", "In a crystal of molecules, the gap in r²SCAN+rVV10 was typically 35 to 45% narrower than by G₀W₀ in our tests."], "caution": "Some of these results are doubtful; see the notes after them.", "structure": {"cell": {"a": 3.461, "b": 11.867, "c": 5.154, "beta": 117.92}, "sites": [["C", "4e", 0.013, 0.0101, 0.136], ["H", "4e", 0.0143, 0.1779, 0.3114], ["N", "4e", 0.0169, 0.6675, 0.5927], ["N", "4e", 0.0306, 0.5879, 0.7749], ["N", "4e", 0.0099, 0.1232, 0.1553]], "relaxed_in": "r²SCAN+rVV10", "starting_structure": "a measured one from the Crystallography Open Database"}, "values": {"sites": {"C": {"Vzz_1e21_V_per_m2": -1.52, "asymmetry": 0.41}, "H": {"Vzz_1e21_V_per_m2": 2.82, "asymmetry": 0.12, "isotope": "2H", "quadrupole_coupling_size_MHz": 0.195, "highest_NQR_line_MHz": 0.152}, "N1": {"Vzz_1e21_V_per_m2": -8.61, "asymmetry": 0.81, "Vzz_axis": "at 50° to its shortest bond (to N)", "isotope": "14N", "quadrupole_coupling_size_MHz": 4.25, "highest_NQR_line_MHz": 4.05}, "N2": {"Vzz_1e21_V_per_m2": -8.52, "asymmetry": 0.58, "Vzz_axis": "at 64° to its shortest bond (to N)", "isotope": "14N", "quadrupole_coupling_size_MHz": 4.21, "highest_NQR_line_MHz": 3.77}, "N3": {"Vzz_1e21_V_per_m2": 5.66, "asymmetry": 0.96, "Vzz_axis": "at 82° to the line to its nearest atom, an H", "isotope": "14N", "quadrupole_coupling_size_MHz": 2.8, "highest_NQR_line_MHz": 2.77}}}, "ground_state": {"method": "r²SCAN+rVV10", "program": "dft", "energy_above_hull_meV_per_atom": 412, "magnetic_order": "none"}, "notes_on_the_results": {"notes": ["By Löwdin's projections, N1's p orbital along the axis of Vzz holds 1.45 electrons, and the two across it 1.07 each on average; N2's p orbital along the axis of Vzz holds 1.54 electrons, and the two across it 1.11 each on average; N3's p orbital along the axis of Vzz holds 1.08 electrons, and the two across it 1.39 each on average. These counts move charge from anions to cations, so they compare only between sites with like neighbours, and to about 0.03 electron. In our tests such counts followed large changes of a gradient, but not always those of about 10%.", "Where the asymmetry is near 1, Vzz's sign and axis say little.", "The remaining notes are on the crystal's structure and ground state.", "Its volume ends 6% smaller than in the measured structure from which it began. The calculation leaves out thermal and zero-point expansion."]}, "run_times": {"this_property": ["r²SCAN+rVV10 single point with electric field gradients (20 atoms, 192 k-points): 7 s on 16 vCPUs (AMD EPYC).", "r²SCAN+rVV10 single point (20 atoms, 192 k-points): 7 s on 16 vCPUs (AMD EPYC).", "Together these used 3.7 vCPU-minutes."]}}